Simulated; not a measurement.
{"formula": "Y4Se2S", "space_group": "R-3m", "property": "surface energy and work function", "of": {"face": "(1 0 -1 1)", "termination": "half a plane of S, with Y at 0.44 Å beneath it as cut"}, "method": {"name": "r²SCAN+rVV10 on a slab", "program": "dft", "known_error": "In our r²SCAN tests on four faces of Fe and Ni, work functions were 0.25 to 1.0 eV too low, and Fe's mean surface energy matched measurement; other magnets' are untested."}, "notes": ["The slab was started in the crystal's magnetic order, and no other was tried at the face.", "The surface stress is rough: in our test on one face of a metal, it went from 0.8 to 1.9 N/m with the mesh and the thickness.", "The cut leaves half of one plane on each side, and a face that ends in a whole plane can have very different values.", "The cut breaks 7.8 Y–Se (2.87 to 2.91 Å), 5.8 Y–S (2.74 Å) and 3.9 Y–Y (3.58 Å) bonds per nm², for the two new faces together.", "The slab is bare and stoichiometric. A learned potential (PET-OMat) chose its cut and starting positions, from which r²SCAN+rVV10 relaxed it. A reconstruction may have been missed, and no other thickness was tried.", "The remaining notes are on the crystal's structure and ground state.", "r²SCAN+rVV10 can give a metal moments that are too large, or that the real one lacks, and can choose the wrong order."], "caution": "The crystal's structure or ground state is in some doubt; see the notes after the results.", "values": {"surface_energy_J_per_m2": 1.17, "work_function_eV": 3.2, "tensile_surface_stress_averaged_over_directions_N_per_m": 0.7, "outer_atoms_move_out_from_slab_middle_A": {"S": 0.01}}, "structure": {"cell": {"a": 3.899, "c": 39.4}, "sites": [["Y", "6c", 0, 0, 0.1314], ["Y", "6c", 0, 0, 0.2938], ["Se", "6c", 0, 0, 0.418], ["S", "3a", 0, 0, 0]], "relaxed_in": "r²SCAN+rVV10", "starting_structure": "a calculated one from the Alexandria database", "slab": {"atoms": 56, "thickness_A": 13.5, "surface_cell": {"a": 7.8, "b": 13.32, "gamma": 98.4}}}, "ground_state": {"method": "r²SCAN+rVV10", "program": "dft", "energy_above_hull_meV_per_atom": 7, "magnetic_order": "ferromagnetic", "kind_of_order_is_decided_in_this_method": false}, "notes_on_the_results": {"notes": ["Another cut of this face gives 1.17 J/m², as the mean of its two sides.", "The remaining notes are on the crystal's structure and ground state.", "The magnetic order is undecided, since the lowest states are too close to rank with confidence."]}, "run_times": {"this_property": ["The learned potential PET-OMat, first guess at the structure, which DFT may not use (7 atoms): 9 s on 4 vCPUs (Intel Xeon).", "The learned potential PET-OMat, screening and relaxations of candidate slabs, 3 runs (at most 96 atoms): from 16 s (1 face) to 2.3 min (15 faces) on 16 vCPUs, summing to 3.2 min.", "r²SCAN+rVV10 relaxation in a fixed cell, 5 runs (spin-polarised, cell with vacuum): from 42 s (7 atoms, 100 k-points, 5 steps) to 10 min (28 atoms, 30 k-points, 5 steps) on 16 vCPUs, summing to 29 min.", "r²SCAN+rVV10 single point, 8 runs (spin-polarised): from 12 s (7 atoms, 196 k-points, cell with vacuum) to 8.4 min (56 atoms, 35 k-points, cell with vacuum) on 16 vCPUs (AMD EPYC), summing to 21 min.", "Together these used 14 vCPU-hours.", "These runs were for 4 cuts of its faces together."]}}